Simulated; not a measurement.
{"formula": "MnSnO3", "space_group": "Pnma", "property": "altermagnetism and spin splitting", "method": {"name": "r²SCAN+U (U = 1.7 eV on Mn)", "program": "dft", "known_error": "Its classing of a given order agreed with a second analysis for all 137 antiferromagnets in our tests, and r²SCAN overstated the largest splitting by 40% in the one metal that we set against photoemission (Yang et al., arXiv:2405.12575)."}, "notes": ["A mean splitting is over a k-mesh with points where symmetry allows no splitting, which in our tests made it typically 5% too low, and can hide most of a small one.", "The search can miss an order that alternates from cell to cell, which would be no altermagnet. In our tests on 166 altermagnets that such a search had put below all other sorts of order, a missed one cut that lead by over 25% in a quarter of them, and lay below the altermagnet in two.", "The remaining notes are on the crystal's structure and ground state.", "In our tests on oxides of divalent Mn or Ni, the gap in r²SCAN with a U was mostly too narrow, by up to 1.8 eV.", "r²SCAN+U can choose the wrong magnetic order, or give one to a crystal that really has none."], "caution": "The crystal's structure or ground state is in some doubt; see the notes after the results.", "structure": {"cell": {"a": 5.494, "b": 7.813, "c": 5.354}, "sites": [["Mn", "4c", 0.0452, 0.25, 0.4924], ["Sn", "4a", 0, 0, 0], ["O", "4c", 0.4326, 0.25, 0.6255], ["O", "8d", 0.1858, 0.5669, 0.6811]], "relaxed_in": "r²SCAN+U (U = 1.7 eV on Mn)", "starting_structure": "a calculated one from the Open Quantum Materials Database"}, "values": {"is_altermagnet": true, "largest_spin_moment_within_a_sphere_μB": 4.2, "wave_type": "d", "mean_splitting_in_the_top_1_eV_of_filled_states_eV": 0.018, "mean_splitting_in_the_bottom_1_eV_of_empty_states_eV": 0.002, "largest_splitting_in_those_filled_states_eV": 0.116, "is_clearly_below_other_sorts_of_order": true, "best_other_order_less_best_altermagnet_meV_per_magnetic_atom": 1.5}, "ground_state": {"method": "r²SCAN+U", "program": "dft", "energy_above_hull_meV_per_atom": 28, "magnetic_order": "antiferromagnetic"}, "notes_on_the_results": {"notes": ["In the calculated order, spins are opposed in all of the Mn–Mn pairs at 3.78 Å and in all at 3.89 Å. The real crystal's pattern can be another.", "It is an altermagnet, of d-wave type. No translation or inversion takes one spin's atoms to the other's, but a twofold screw rotation does. So the two spins' bands are split, with a sign that changes across two surfaces through Γ. Of the orders that were searched, the best that isn't an altermagnet lies 1.5 meV per Mn higher. That compares the best order of each sort on the structure and k-points of the search's rougher runs, and so leaves out what each gains by relaxing.", "The splittings leave out spin–orbit coupling, and are between each band and the same band of the other spin at its k-point. The largest splitting found in the top 1 eV of the filled states is 0.12 eV, between −1.11 and −0.99 eV from the valence top, at a point near k = (0.1, 0.38, 0.25). Bands are paired in order of energy, which understates a splitting where they cross. Here k is in the reciprocal axes of the conventional cell.", "The remaining notes are on the crystal's structure and ground state.", "Another structure of this formula, a measured one (COD 1004021) in space group R-3, lies 26 meV per atom below the crystal."]}}